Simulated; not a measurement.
{"formula": "Zr3GeO", "space_group": "Cmcm", "property": "vacancy", "of": {"defect": "Zr vacancy", "site": ["Zr", "8f", 0, 0.3637, 0.0536], "charge": 0}, "method": {"name": "r²SCAN supercell, relaxed in a fixed cell", "program": "dft", "known_error": "In 25 pure metals the vacancy's energy was 0.3 eV from the measured one on average and up to 1.1 eV off; no alloy or metallic compound was checked, and of magnetic compounds only two oxides, whose O vacancies were 0.3 and 0.9 eV too high."}, "notes": ["It is in a supercell of 60 atoms that repeats every 10.6 Å.", "In the compound the chemical potential of Zr is at most its element's, and wherever it is lower, the vacancy costs less by as much.", "An element's sites are numbered in the order in which the structure lists them."], "structure": {"cell": {"a": 3.544, "b": 11.077, "c": 8.553}, "sites": [["Zr", "4c", 0, 0.0577, 0.25], ["Zr", "8f", 0, 0.3637, 0.0536], ["Ge", "4c", 0, 0.7462, 0.25], ["O", "4a", 0, 0, 0]], "relaxed_in": "r²SCAN", "starting_structure": "a calculated one from the Open Quantum Materials Database"}, "values": {"formation_energy_with_its_atom_put_in_its_element_eV": 2.34, "the_same_with_no_atom_moved_eV": 2.72, "element_as": "ω-Zr (space group P6/mmm, lower in r²SCAN than its usual form)", "change_of_net_moment_muB": 0.0}, "ground_state": {"method": "r²SCAN", "program": "dft", "energy_above_hull_meV_per_atom": 27, "magnetic_order": "none"}, "notes_on_the_results": {"notes": ["Of the sites that DFT relaxed, the cheapest is Zr2.", "Relaxing moves the nearest atoms: 2 O by 0.14 Å outwards; 2 Ge by 0.12 Å inwards.", "A learned potential (PET-OMat) gave DFT its first guesses, and found no other low minimum by pushing the atoms around this vacancy. Also relaxed: Zr1, 0.33 eV higher (its largest move is O's 0.15 Å). That comparison is only on the relaxation's coarser k-points."]}, "run_times": {"this_property": ["The learned potential PET-OMat, relaxations of a supercell with a vacancy (59 atoms, 2 defect positions): 35 s on 16 vCPUs (AMD EPYC).", "r²SCAN relaxation in a fixed cell, 3 runs (16 k-points): from 37 s (59 atoms, 4 steps) to 38 s (60 atoms, 4 steps) on 16 vCPUs (AMD EPYC), summing to 1.9 min.", "r²SCAN single point, 8 runs: from 12 s (10 atoms, 864 k-points) to 2.8 min (59 atoms, 144 k-points) on 16 vCPUs (AMD EPYC), summing to 6.7 min.", "r²SCAN single point (10 atoms, 96 k-points): 10 s on 4 vCPUs (AMD EPYC).", "Together these used 2.5 vCPU-hours.", "Its runs, timed or not, include those on the perfect crystal, but not any shared ones behind its element's energy."]}}